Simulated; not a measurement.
{"subject": "Diffusion of Ni in place of Rh, with one Rh vacancy, along the Σ3 (112)[1-10] symmetric tilt boundary of RhAl (CsCl type)", "series": ["Vacancies, alone or with a guest, diffusing along the Σ3 (112)[1-10] symmetric tilt boundary of RhAl (CsCl type), in which the moving element changes", "Diffusion of Ni in place of Rh, with one Rh vacancy, along grain boundaries of RhAl (CsCl type), in which the boundary changes"], "method": "Plane-wave PAW r²SCAN, at a cutoff of 480 eV, with no spin–orbit coupling, zero-point energy, tunnelling or entropy. The periodic cell has 192 sites and one defect, 9.9 Å from its images. Its size is fixed, as are the atoms at its second boundary, 14.8 Å away. The perfect crystal's cell has 128 sites, and meshes that are about as dense. A learned potential proposed the defect's forms and the hops between them, some of several atoms at once, within about 4.5 Å of the boundary. An optimiser of ours then relaxed on r²SCAN's forces the forms that might be lowest, and the forms and saddles of the lowest routes, aiming at 0.03 eV/Å, on 4 k-points and with a Gaussian smearing of 0.25 eV. It passed by those of the host's hops that the potential, corrected by the case's DFT results, put about 0.3 eV or more under their route's top. Hops in which atoms pass from site to site in a ring round the cell, or that take an antisite about half its width from the rest of the defect, were left out. Each relaxed hop was traced from end to end, in steps that move no atom by more than about 1 Å, so a short one may have no points but its ends and its top. No frequencies were calculated. Each energy is a single point on 22 k-points, with a search for lower electronic states, extrapolated from a smearing of 0.15 eV. There the program solves a few k-points and interpolates to the rest, and the search's trials take a coarser mesh. The other methods are such single points on r²SCAN's deciding structures, on 22 k-points, scaled to their own volume of RhAl: PBEsol (360 eV, lengths × 0.9977) and RPBE (360 eV, lengths × 1.0142). Lengths, charges and moments are r²SCAN's. A route is a chain of hops that carries Ni on without end, at least partly along the named direction, and its migration barrier is its highest point over that defect's lowest form. A guest and its vacancy or extra atom travel together, within about half the cell's width, so routes on which they part are left out. Of the host's atoms only Rh was sent from site to site, so forms and routes with antisites weren't sought, though any that turned up count. They could raise or lower the barrier. Each migration barrier counts from the lowest state in its own cell, so where the boundary binds the mover it can have a higher one than the crystal and still carry more.", "known_errors": "In random cases without a gap, a second search, twice as hard and on another potential, changed the easiest direction's value by 0.03 eV on average (2% of the mean value), and by over 0.1 eV in 4 of 32, and the other direction's by 0.02 eV on average (1% of the mean value), and by over 0.1 eV in 3 of 32. In tests, mostly of metals' grain boundaries, a new search in a cell of about twice the area changed the easiest direction's value by 0.15 eV on average (8% of the mean value), and by over 0.1 eV in 7 of 12, and the other direction's by 0.13 eV on average (6% of the mean value), and by over 0.1 eV in 3 of 11. One ordered boundary or interface at 0 K isn't a real one, which is more disordered and has many routes. ", "lab_check": "Too few measurements could be compared to pass or fail our migration barriers in conducting compounds. The mean error of r²SCAN was 1.56 eV for 3 loosely measured activation energies of guests in films of TiN (205% of their size, with all of ours too high). Such measurements disagree widely, and a film may have open gaps between its grains.", "clean_boundary": {"method": "r²SCAN", "crystal": "CsCl type", "sigma": 3, "disorientation_deg": 60.0, "energy_J_m2": 0.646, "excess_volume_A": 0.18, "work_of_separation_J_m2": 3.93, "roomiest_hole_radius_A": 1.9, "roomiest_hole_radius_in_the_bulk_A": 1.67, "repeat_in_coincidence_cells": 1, "found_by": "A search of 1,212 trials on interatomic potentials, ranked by the learned PET-MAD, varied the grains' slide, the boundary's number of atoms and its repeat, at the crystal's composition. r²SCAN relaxed the lowest candidates, and this is the lowest of those that ended soundly, or the simplest that ties with it."}, "in_the_perfect_crystal": [{"defect": "Ni in place of Rh, with one Rh vacancy", "searched": {"PET-MAD": {"starts": 20, "forms": 4, "paths": 14}, "r²SCAN": {"forms": 4, "paths": 2, "further_tops_looked_at": 1}}, "forms": [{"form": "A", "Ni": {"neighbours_A": {"Al": [2.52, 2.52, 2.52, 2.52, 2.55, 2.55, 2.55, 2.55], "Rh": [2.9, 2.95, 2.95, 2.95, 2.95]}, "next_atom_beyond_those_A": 4.17, "Voronoi_volume_A3": 12.7, "from_the_nearest_Rh_site_A": 0.05, "Bader_charge_e": -1.66, "moment_muB": 0.0}, "emptiest_Rh_site_before_it_was_emptied": {"neighbours_A": {"Al": [2.58, 2.58, 2.58, 2.58, 2.58, 2.58, 2.58, 2.58], "Rh": [2.98, 2.98, 2.98, 2.98, 2.98, 2.98]}, "next_atom_beyond_those_A": 4.21, "Voronoi_volume_A3": 13.2}, "nearest_atom_to_that_site_now_A": 2.47, "Ni_to_that_A": 3.03, "over_the_lowest_form_eV": {"r²SCAN": 0.0}}, {"form": "B", "Ni": {"neighbours_A": {"Al": [2.55, 2.55, 2.55, 2.55, 2.56, 2.56, 2.57, 2.57], "Rh": [2.95, 2.95, 2.95, 2.95, 2.99, 2.99]}, "next_atom_beyond_those_A": 4.19, "Voronoi_volume_A3": 12.9, "from_the_nearest_Rh_site_A": 0.03, "Bader_charge_e": -1.16, "moment_muB": 0.0}, "emptiest_Rh_site_before_it_was_emptied": {"neighbours_A": {"Al": [2.58, 2.58, 2.58, 2.58, 2.58, 2.58, 2.58, 2.58], "Rh": [2.98, 2.98, 2.98, 2.98, 2.98, 2.98]}, "next_atom_beyond_those_A": 4.21, "Voronoi_volume_A3": 13.2}, "nearest_atom_to_that_site_now_A": 2.46, "Ni_to_that_A": 4.19, "over_the_lowest_form_eV": {"r²SCAN": 0.14}}], "main_hops": [{"hop": 1, "between_forms": ["A", "A"], "atoms_that_move_A": [["Ni", 3.07]], "Ni_at_the_top": {"neighbours_A": {"Al": [2.26, 2.26, 2.26, 2.26]}, "next_atom_beyond_those_A": 3.31, "Voronoi_volume_A3": 16.2, "Bader_charge_e": -1.3, "moment_muB": 0.0}, "top_over_its_two_ends_eV": {"r²SCAN": [3.06, 3.06]}, "top_over_the_lowest_form_eV": {"r²SCAN": 3.06}}, {"hop": 2, "between_forms": ["A", "B"], "atoms_that_move_A": [["Rh", 3.03]], "Rh_at_the_top": {"neighbours_A": {"Al": [2.31, 2.31, 2.32, 2.33]}, "next_atom_beyond_those_A": 3.29, "Voronoi_volume_A3": 16.8, "Bader_charge_e": -1.77, "moment_muB": -0.0}, "top_over_its_two_ends_eV": {"r²SCAN": [3.65, 3.51]}, "top_over_the_lowest_form_eV": {"r²SCAN": 3.65}}], "lowest_route_in_any_direction": {"hops_in_a_repeat": 5, "repeat_A": 2.98, "highest_hop": 2, "migration_barrier_eV": {"r²SCAN": 3.65, "PBEsol": 3.58, "RPBE": 3.2}}}], "at_the_boundary": [{"defect": "Ni in place of Rh, with one Rh vacancy", "searched": {"PET-MAD": {"starts": 76, "forms": 58, "paths": 202}, "r²SCAN": {"forms": 18, "paths": 10, "further_tops_looked_at": 6}}, "forms": [{"form": "A", "Ni": {"height_A": 1.4, "neighbours_A": {"Al": [2.44, 2.5, 2.51, 2.54, 2.56, 2.6, 2.65], "Rh": [2.71, 2.89, 2.91, 2.93, 3.05, 3.13]}, "next_atom_beyond_those_A": 3.7, "Voronoi_volume_A3": 13.2, "from_the_nearest_Rh_site_A": 0.06, "Bader_charge_e": -1.14, "moment_muB": 0.0}, "emptiest_Rh_site_before_it_was_emptied": {"height_A": 1.37, "neighbours_A": {"Al": [2.5, 2.53, 2.53, 2.56, 2.6, 2.66, 2.66], "Rh": [2.75, 2.95, 2.95, 2.97, 3.03, 3.03]}, "next_atom_beyond_those_A": 3.73, "Voronoi_volume_A3": 13.7}, "nearest_atom_to_that_site_now_A": 2.39, "Ni_to_that_A": 4.2, "over_the_lowest_form_eV": {"r²SCAN": 0.0}}, {"form": "B", "Ni": {"height_A": 1.38, "neighbours_A": {"Al": [2.45, 2.51, 2.51, 2.56, 2.62, 2.62, 2.67], "Rh": [2.69, 2.9, 2.9, 2.94, 3.07, 3.07]}, "next_atom_beyond_those_A": 3.71, "Voronoi_volume_A3": 13.4, "from_the_nearest_Rh_site_A": 0.05, "Bader_charge_e": -1.1, "moment_muB": -0.0}, "emptiest_Rh_site_before_it_was_emptied": {"height_A": 1.37, "neighbours_A": {"Al": [2.5, 2.53, 2.53, 2.56, 2.6, 2.66, 2.66], "Rh": [2.75, 2.95, 2.95, 2.97, 3.03, 3.03]}, "next_atom_beyond_those_A": 3.73, "Voronoi_volume_A3": 13.7}, "nearest_atom_to_that_site_now_A": 2.38, "Ni_to_that_A": 5.11, "over_the_lowest_form_eV": {"r²SCAN": 0.05}}, {"form": "C", "Ni": {"height_A": 0.02, "neighbours_A": {"Al": [2.55, 2.55, 2.56, 2.6, 2.61, 2.61, 2.63, 2.66], "Rh": [2.96, 2.98, 2.98, 3.01, 3.01]}, "next_atom_beyond_those_A": 4.18, "Voronoi_volume_A3": 13.8, "from_the_nearest_Rh_site_A": 0.06, "Bader_charge_e": -1.45, "moment_muB": -0.0}, "emptiest_Rh_site_before_it_was_emptied": {"height_A": 1.37, "neighbours_A": {"Al": [2.5, 2.53, 2.53, 2.56, 2.6, 2.66, 2.66], "Rh": [2.75, 2.95, 2.95, 2.97, 3.03, 3.03]}, "next_atom_beyond_those_A": 3.73, "Voronoi_volume_A3": 13.7}, "nearest_atom_to_that_site_now_A": 2.39, "Ni_to_that_A": 3.09, "over_the_lowest_form_eV": {"r²SCAN": 0.36}}, {"form": "D", "Ni": {"height_A": 3.78, "neighbours_A": {"Al": [2.5, 2.51, 2.54, 2.54, 2.55, 2.56, 2.56, 2.6], "Rh": [2.9, 2.92, 2.92, 2.95, 2.96]}, "next_atom_beyond_those_A": 4.15, "Voronoi_volume_A3": 12.9, "from_the_nearest_Rh_site_A": 0.04, "Bader_charge_e": -1.54, "moment_muB": 0.0}, "emptiest_Rh_site_before_it_was_emptied": {"height_A": 2.51, "neighbours_A": {"Al": [2.56, 2.56, 2.57, 2.57, 2.59, 2.59, 2.59, 2.65], "Rh": [2.95, 2.95, 2.98, 2.98, 3.0, 3.05]}, "next_atom_beyond_those_A": 4.19, "Voronoi_volume_A3": 13.3}, "nearest_atom_to_that_site_now_A": 2.43, "Ni_to_that_A": 3.02, "over_the_lowest_form_eV": {"r²SCAN": 0.61}}, {"form": "E", "Ni": {"height_A": 0.02, "neighbours_A": {"Al": [2.56, 2.59, 2.59, 2.61, 2.66, 2.66, 2.66, 2.66], "Rh": [2.97, 2.98, 3.0, 3.0, 3.02, 3.04]}, "next_atom_beyond_those_A": 4.21, "Voronoi_volume_A3": 13.9, "from_the_nearest_Rh_site_A": 0.03, "Bader_charge_e": -1.14, "moment_muB": 0.0}, "emptiest_Rh_site_before_it_was_emptied": {"height_A": 2.51, "neighbours_A": {"Al": [2.56, 2.56, 2.57, 2.57, 2.59, 2.59, 2.59, 2.65], "Rh": [2.95, 2.95, 2.98, 2.98, 3.0, 3.05]}, "next_atom_beyond_those_A": 4.19, "Voronoi_volume_A3": 13.3}, "nearest_atom_to_that_site_now_A": 2.43, "Ni_to_that_A": 4.22, "over_the_lowest_form_eV": {"r²SCAN": 0.73}}, {"form": "F", "Ni": {"height_A": 1.43, "neighbours_A": {"Al": [2.43, 2.49, 2.49, 2.53, 2.57, 2.62, 2.63], "Rh": [2.74, 2.88, 2.89, 2.9, 3.09]}, "next_atom_beyond_those_A": 3.75, "Voronoi_volume_A3": 13.4, "from_the_nearest_Rh_site_A": 0.07, "Bader_charge_e": -1.37, "moment_muB": -0.0}, "emptiest_Rh_site_before_it_was_emptied": {"height_A": 0.0, "neighbours_A": {"Al": [2.57, 2.59, 2.62, 2.62, 2.64, 2.64, 2.64, 2.64], "Rh": [3.03, 3.03, 3.03, 3.03, 3.05, 3.05]}, "next_atom_beyond_those_A": 4.21, "Voronoi_volume_A3": 14.0}, "nearest_atom_to_that_site_now_A": 2.46, "Ni_to_that_A": 3.08, "over_the_lowest_form_eV": {"r²SCAN": 0.92}}, {"form": "G", "Ni": {"height_A": 3.78, "neighbours_A": {"Al": [2.51, 2.51, 2.53, 2.55, 2.56, 2.57, 2.61, 2.62], "Rh": [2.92, 2.93, 2.93, 2.95, 2.97, 2.97]}, "next_atom_beyond_those_A": 4.16, "Voronoi_volume_A3": 12.9, "from_the_nearest_Rh_site_A": 0.02, "Bader_charge_e": -1.16, "moment_muB": 0.0}, "emptiest_Rh_site_before_it_was_emptied": {"height_A": 0.0, "neighbours_A": {"Al": [2.57, 2.59, 2.62, 2.62, 2.64, 2.64, 2.64, 2.64], "Rh": [3.03, 3.03, 3.03, 3.03, 3.05, 3.05]}, "next_atom_beyond_those_A": 4.21, "Voronoi_volume_A3": 14.0}, "nearest_atom_to_that_site_now_A": 2.45, "Ni_to_that_A": 4.32, "over_the_lowest_form_eV": {"r²SCAN": 1.38}}, {"form": "H", "Ni": {"height_A": 3.77, "neighbours_A": {"Al": [2.48, 2.52, 2.52, 2.52, 2.57, 2.59, 2.6, 2.6], "Rh": [2.92, 2.93, 2.93, 2.94, 2.94]}, "next_atom_beyond_those_A": 4.15, "Voronoi_volume_A3": 12.9, "from_the_nearest_Rh_site_A": 0.01, "Bader_charge_e": -1.51, "moment_muB": 0.0}, "emptiest_Rh_site_before_it_was_emptied": {"height_A": 1.37, "neighbours_A": {"Al": [2.5, 2.53, 2.53, 2.56, 2.6, 2.66, 2.66], "Rh": [2.75, 2.95, 2.95, 2.97, 3.03, 3.03]}, "next_atom_beyond_those_A": 3.73, "Voronoi_volume_A3": 13.7}, "nearest_atom_to_that_site_now_A": 1.08, "Ni_to_that_A": 4.17, "host_atoms_well_off_their_sites": 2, "over_the_lowest_form_eV": {"r²SCAN": 1.75}}, {"form": "I", "Ni": {"height_A": 1.0, "neighbours_A": {"Al": [2.4, 2.48, 2.5, 2.5, 2.64, 2.66], "Rh": [2.65, 2.65, 2.87, 2.92, 2.92]}, "next_atom_beyond_those_A": 3.68, "Voronoi_volume_A3": 13.6, "from_the_nearest_Rh_site_A": 1.78, "Bader_charge_e": -1.09, "moment_muB": -0.0}, "emptiest_Rh_site_before_it_was_emptied": {"height_A": 3.78, "neighbours_A": {"Al": [2.55, 2.56, 2.56, 2.57, 2.57, 2.59, 2.62, 2.62], "Rh": [2.96, 2.96, 2.96, 2.97, 2.98, 2.98]}, "next_atom_beyond_those_A": 4.18, "Voronoi_volume_A3": 13.2}, "nearest_atom_to_that_site_now_A": 2.43, "Ni_to_that_A": 3.24, "host_atoms_well_off_their_sites": 3, "over_the_lowest_form_eV": {"r²SCAN": 3.0}}], "main_hops": [{"hop": 1, "between_forms": ["C", "F"], "atoms_that_move_A": [["Ni", 3.14]], "Ni_at_the_top": {"height_A": 0.66, "neighbours_A": {"Al": [2.21, 2.31, 2.44, 2.56], "Rh": [2.49]}, "next_atom_beyond_those_A": 3.18, "Voronoi_volume_A3": 16.7, "Bader_charge_e": -1.23, "moment_muB": -0.0}, "top_over_its_two_ends_eV": {"r²SCAN": [2.24, 1.68]}, "top_over_the_lowest_form_eV": {"r²SCAN": 2.6}}, {"hop": 2, "between_forms": ["C", "E"], "atoms_that_move_A": [["Rh", 3.01]], "Rh_at_the_top": {"height_A": 1.77, "neighbours_A": {"Al": [2.33, 2.35, 2.37, 2.39]}, "next_atom_beyond_those_A": 3.17, "Voronoi_volume_A3": 17.2, "Bader_charge_e": -1.68, "moment_muB": -0.0}, "top_over_its_two_ends_eV": {"r²SCAN": [2.95, 2.58]}, "top_over_the_lowest_form_eV": {"r²SCAN": 3.31}}, {"hop": 3, "between_forms": ["I", "H"], "atoms_that_move_A": [["Ni", 3.23], ["Al", 1.54]], "Ni_at_the_top": {"height_A": 2.36, "neighbours_A": {"Al": [2.22, 2.46, 2.46, 2.48], "Rh": [2.55, 2.55]}, "next_atom_beyond_those_A": 3.17, "Voronoi_volume_A3": 15.7, "Bader_charge_e": -1.61, "moment_muB": -0.0}, "top_over_its_two_ends_eV": {"r²SCAN": [0.64, 1.89]}, "top_over_the_lowest_form_eV": {"r²SCAN": 3.64}}, {"hop": 4, "between_forms": ["D", "G"], "atoms_that_move_A": [["Rh", 3.05]], "Rh_at_the_top": {"height_A": 1.25, "neighbours_A": {"Al": [2.35, 2.36, 2.36, 2.36]}, "next_atom_beyond_those_A": 3.23, "Voronoi_volume_A3": 17.3, "Bader_charge_e": -1.89, "moment_muB": -0.0}, "top_over_its_two_ends_eV": {"r²SCAN": [3.3, 2.53]}, "top_over_the_lowest_form_eV": {"r²SCAN": 3.9}}], "lowest_route_along_[1-10]": {"hops_in_a_repeat": 6, "repeat_A": {"[1-10]": 4.21, "[11-1]": 0.0}, "highest_hop": 2, "migration_barrier_eV": {"r²SCAN": 3.31, "PBEsol": 3.22, "RPBE": 2.87}}, "lowest_route_along_[11-1]": {"highest_hop": 4, "migration_barrier_eV": {"r²SCAN": 3.9, "PBEsol": 3.8, "RPBE": 3.41}}}], "result": {"in the perfect crystal": {"migration_barrier_eV": {"r²SCAN": 3.65, "PBEsol": 3.58, "RPBE": 3.2}}, "along [1-10]": {"migration_barrier_eV": {"r²SCAN": 3.31, "PBEsol": 3.22, "RPBE": 2.87}}, "along [11-1]": {"migration_barrier_eV": {"r²SCAN": 3.9, "PBEsol": 3.8, "RPBE": 3.41}}, "segregation_energy_eV_negative_if_bound": {"r²SCAN": -0.45, "PBEsol": -0.39, "RPBE": -0.38}, "easiest_top_over_the_lowest_state_in_the_perfect_crystal_eV": {"r²SCAN": 2.85, "PBEsol": 2.83, "RPBE": 2.48}, "easiest_direction_less_the_perfect_crystal_eV": {"r²SCAN": -0.34, "PBEsol": -0.36, "RPBE": -0.33}, "agreement": "The methods agree on the sign. In r²SCAN, PBEsol and RPBE the migration barrier is lower along the boundary. They span 0.03 eV, or 8% of the largest.", "with_the_segregation_energy_counted": {"about": "That difference plus the segregation energy is the change in the activation energy of the flux that this defect carries, while it's dilute and in equilibrium with the perfect crystal. A strongly bound one soon fills its sites, and then gains less. Another defect may carry more.", "easiest_direction_less_the_perfect_crystal_eV": {"r²SCAN": -0.8, "PBEsol": -0.75, "RPBE": -0.72}, "agreement": "The methods agree on the sign. In r²SCAN, PBEsol and RPBE that flux has a lower activation energy along the boundary. They span 0.08 eV, or 10% of the largest."}, "log10_rates": {"about": "The common logarithm of (kT/h) exp(−E/kT), per second, with that migration barrier as E. The prefactor is assumed, and entropies and correlation are left out, so it may be off by a few powers of ten. It's for a defect that is already there.", "at_100_C": {"easiest direction": {"r²SCAN": -31.8, "PBEsol": -30.6, "RPBE": -25.9, "spread": 5.9}, "perfect crystal": {"r²SCAN": -36.4, "PBEsol": -35.5, "RPBE": -30.3, "spread": 6.1}}, "at_400_C": {"easiest direction": {"r²SCAN": -11.6, "PBEsol": -11.0, "RPBE": -8.3, "spread": 3.3}, "perfect crystal": {"r²SCAN": -14.2, "PBEsol": -13.7, "RPBE": -10.8, "spread": 3.4}}}}, "structures": {"of": "Ni in place of Rh, with one Rh vacancy, at the boundary, relaxed in r²SCAN", "cell_A": [[8.4246, 5.159, 0.0], [-8.4246, 5.159, 0.0], [0.0, 0.0, 29.5467]], "boundary_at_z_A": 14.77, "symbols": "Al Al Al Al Al Al Al Al Al Al Al Al Rh Rh Rh Rh Rh Rh Rh Rh Rh Rh Rh Rh Al Al Al Al Al Al Al Al Al Al Al Al Al Al Al Al Al Al Al Al Al Al Al Al Al Al Al Al Al Al Al Al Al Al Al Al Al Al Al Al Al Al Al Al Al Al Al Al Al Al Al Al Al Al Al Al Al Al Al Al Al Al Al Al Al Al Al Al Al Al Al Al Al Al Al Al Al Al Al Al Al Al Al Al Rh Rh Rh Rh Rh Rh Rh Rh Rh Rh Rh Rh Rh Rh Rh Rh Rh Rh Rh Rh Rh Rh Rh Rh Rh Rh Rh Rh Rh Rh Rh Rh Rh Rh Rh Rh Rh Rh Rh Rh Rh Rh Rh Rh Rh Rh Rh Rh Rh Rh Rh Rh Rh Rh Rh Rh Rh Rh Rh Rh Rh Rh Rh Rh Rh Rh Rh Rh Rh Rh Rh Rh Rh Rh Rh Rh Rh Rh Rh Rh Rh Rh Ni", "lowest_form_A": [[-2.11, 5.2, 0.0], [-4.21, 6.93, 1.34], [-4.21, 6.93, 28.21], [2.11, 0.04, 0.0], [0.0, 1.77, 1.34], [0.0, 1.77, 28.21], [2.11, 5.2, 0.0], [0.0, 6.93, 1.34], [0.0, 6.93, 28.21], [6.32, 5.2, 0.0], [4.21, 6.93, 1.34], [4.21, 6.93, 28.21], [-2.11, 7.79, 0.0], [-4.21, 9.49, 1.37], [-4.21, 9.49, 28.17], [2.11, 2.63, 0.0], [0.0, 4.33, 1.37], [0.0, 4.33, 28.17], [2.11, 7.79, 0.0], [0.0, 9.49, 1.37], [0.0, 9.49, 28.17], [6.32, 7.79, 0.0], [4.21, 9.49, 1.37], [4.21, 9.49, 28.17], [-2.1, 8.61, 2.49], [-4.21, 5.17, 3.73], [-2.1, 6.87, 4.96], [-4.21, 8.59, 6.19], [-2.1, 5.14, 7.4], [-4.22, 6.84, 8.62], [-2.11, 8.56, 9.85], [-4.21, 10.26, 11.06], [-2.13, 6.82, 12.32], [-4.2, 8.48, 13.43], [-2.07, 10.31, 14.74], [-4.19, 8.6, 16.1], [-2.1, 6.89, 17.23], [-4.2, 10.34, 18.49], [-2.1, 8.62, 19.7], [-4.21, 6.9, 20.93], [-2.1, 5.18, 22.14], [-4.21, 8.62, 23.36], [-2.1, 6.9, 24.59], [-4.21, 5.18, 25.81], [-2.1, 8.62, 27.06], [2.11, 3.46, 2.49], [0.0, 0.01, 3.74], [2.11, 1.71, 4.96], [0.0, 3.43, 6.19], [2.11, -0.02, 7.41], [0.01, 1.68, 8.62], [2.11, 3.4, 9.85], [0.01, 5.12, 11.06], [2.07, 1.64, 12.36], [0.01, 3.27, 13.45], [2.12, 5.13, 14.77], [0.01, 3.41, 16.08], [2.11, 1.73, 17.21], [0.01, 5.18, 18.49], [2.11, 3.46, 19.7], [0.01, 1.74, 20.93], [2.11, 0.02, 22.14], [0.0, 3.47, 23.36], [2.11, 1.74, 24.59], [0.0, 0.03, 25.81], [2.11, 3.47, 27.06], [2.11, 8.61, 2.49], [0.0, 5.17, 3.73], [2.11, 6.87, 4.95], [0.0, 8.59, 6.19], [2.11, 5.14, 7.4], [0.0, 6.85, 8.61], [2.12, 8.56, 9.85], [0.01, 10.31, 11.17], [2.12, 6.83, 12.3], [0.02, 8.56, 13.41], [2.12, 10.31, 14.72], [0.01, 8.59, 16.08], [2.11, 6.89, 17.24], [0.01, 10.35, 18.44], [2.11, 8.63, 19.69], [0.0, 6.9, 20.93], [2.11, 5.18, 22.15], [0.0, 8.63, 23.36], [2.11, 6.9, 24.59], [0.0, 5.19, 25.81], [2.11, 8.62, 27.06], [6.32, 8.61, 2.49], [4.22, 5.17, 3.73], [6.32, 6.87, 4.96], [4.22, 8.59, 6.19], [6.33, 5.14, 7.41], [4.23, 6.84, 8.62], [6.33, 8.56, 9.85], [4.22, 10.27, 11.07], [6.39, 6.8, 12.34], [4.22, 8.54, 13.42], [6.31, 10.3, 14.75], [4.21, 8.6, 16.1], [6.34, 6.89, 17.22], [4.22, 10.34, 18.46], [6.33, 8.62, 19.7], [4.22, 6.9, 20.93], [6.32, 5.18, 22.14], [4.22, 8.62, 23.36], [6.32, 6.9, 24.59], [4.22, 5.19, 25.81], [6.32, 8.62, 27.06], [-2.1, 6.05, 2.52], [-4.21, 7.74, 3.78], [-2.1, 9.46, 4.97], [-4.21, 6.0, 6.19], [-2.11, 7.72, 7.4], [-4.21, 9.43, 8.61], [-2.1, 5.98, 9.84], [-4.23, 7.67, 11.03], [-2.1, 9.39, 12.26], [-2.05, 7.72, 14.76], [-4.19, 6.03, 16.07], [-2.1, 9.46, 17.26], [-4.2, 7.76, 18.52], [-2.1, 6.04, 19.71], [-4.2, 9.48, 20.93], [-2.1, 7.76, 22.14], [-4.21, 6.04, 23.36], [-2.1, 9.48, 24.58], [-4.21, 7.76, 25.76], [-2.1, 6.06, 27.03], [2.11, 0.89, 2.52], [0.0, 2.58, 3.78], [2.11, 4.3, 4.96], [0.0, 0.84, 6.19], [2.11, 2.56, 7.4], [0.0, 4.28, 8.6], [2.1, 0.81, 9.85], [0.01, 2.54, 11.02], [2.11, 4.23, 12.28], [2.15, 2.57, 14.77], [0.01, 0.83, 16.05], [2.12, 4.3, 17.28], [0.01, 2.6, 18.52], [2.11, 0.88, 19.7], [0.01, 4.33, 20.94], [2.11, 2.6, 22.14], [0.0, 0.88, 23.36], [2.11, 4.32, 24.58], [0.0, 2.6, 25.76], [2.11, 0.9, 27.03], [2.11, 6.05, 2.52], [0.0, 7.74, 3.78], [2.11, 9.46, 4.97], [0.0, 6.01, 6.18], [2.11, 7.71, 7.4], [0.01, 9.43, 8.62], [2.11, 5.98, 9.83], [0.0, 7.7, 11.01], [2.13, 9.4, 12.26], [0.0, 5.97, 13.41], [2.11, 7.7, 14.76], [0.01, 6.01, 16.14], [2.12, 9.47, 17.25], [0.01, 7.76, 18.53], [2.11, 6.04, 19.72], [0.01, 9.49, 20.93], [2.11, 7.76, 22.15], [0.0, 6.04, 23.36], [2.11, 9.48, 24.58], [0.0, 7.76, 25.76], [2.11, 6.06, 27.03], [6.32, 6.05, 2.52], [4.21, 7.74, 3.78], [6.32, 9.45, 4.96], [4.22, 6.0, 6.19], [6.32, 7.71, 7.4], [4.22, 9.43, 8.61], [6.34, 5.97, 9.85], [4.24, 7.68, 11.0], [6.32, 9.4, 12.28], [4.24, 5.96, 13.4], [6.28, 7.72, 14.78], [4.21, 6.03, 16.14], [6.32, 9.46, 17.27], [4.22, 7.76, 18.53], [6.33, 6.04, 19.71], [4.22, 9.49, 20.93], [6.32, 7.76, 22.14], [4.22, 6.04, 23.36], [6.32, 9.48, 24.58], [4.21, 7.76, 25.76], [6.32, 6.06, 27.03], [-4.23, 5.94, 13.37]], "top_of_the_easiest_route_A": [[-2.11, 5.2, 0.0], [-4.21, 6.93, 1.34], [-4.21, 6.93, 28.21], [2.11, 0.04, 0.0], [0.0, 1.77, 1.34], [0.0, 1.77, 28.21], [2.11, 5.2, 0.0], [0.0, 6.93, 1.34], [0.0, 6.93, 28.21], [6.32, 5.2, 0.0], [4.21, 6.93, 1.34], [4.21, 6.93, 28.21], [-2.11, 7.79, 0.0], [-4.21, 9.49, 1.37], [-4.21, 9.49, 28.17], [2.11, 2.63, 0.0], [0.0, 4.33, 1.37], [0.0, 4.33, 28.17], [2.11, 7.79, 0.0], [0.0, 9.49, 1.37], [0.0, 9.49, 28.17], [6.32, 7.79, 0.0], [4.21, 9.49, 1.37], [4.21, 9.49, 28.17], [-2.11, 8.62, 2.48], [-4.21, 5.17, 3.73], [-2.11, 6.87, 4.95], [-4.22, 8.59, 6.18], [-2.1, 5.14, 7.4], [-4.21, 6.85, 8.6], [-2.11, 8.57, 9.83], [-4.23, 10.25, 11.04], [-2.04, 6.94, 12.26], [-4.2, 8.29, 13.47], [-2.08, 10.28, 14.77], [-4.21, 8.61, 16.08], [-2.09, 6.91, 17.24], [-4.2, 10.34, 18.49], [-2.09, 8.62, 19.71], [-4.2, 6.9, 20.93], [-2.1, 5.19, 22.16], [-4.2, 8.62, 23.37], [-2.1, 6.9, 24.6], [-4.21, 5.19, 25.82], [-2.1, 8.62, 27.06], [2.1, 3.45, 2.48], [-0.0, 0.01, 3.73], [2.1, 1.71, 4.95], [-0.01, 3.43, 6.19], [2.11, -0.03, 7.39], [-0.01, 1.68, 8.6], [2.11, 3.4, 9.84], [-0.06, 5.07, 11.09], [2.14, 1.63, 12.32], [-0.11, 3.42, 13.38], [2.08, 5.12, 14.77], [0.02, 3.43, 16.1], [2.14, 1.73, 17.21], [0.03, 5.18, 18.52], [2.12, 3.46, 19.71], [0.02, 1.74, 20.94], [2.12, 0.03, 22.15], [0.01, 3.47, 23.37], [2.11, 1.74, 24.6], [0.01, 0.03, 25.82], [2.11, 3.46, 27.06], [2.1, 8.61, 2.48], [-0.0, 5.17, 3.73], [2.1, 6.87, 4.95], [-0.0, 8.59, 6.18], [2.1, 5.13, 7.4], [-0.01, 6.84, 8.6], [2.11, 8.55, 9.83], [0.01, 10.26, 11.06], [2.08, 6.78, 12.3], [0.02, 8.57, 13.43], [2.14, 10.31, 14.73], [0.0, 8.61, 16.12], [2.15, 6.9, 17.28], [0.01, 10.34, 18.49], [2.12, 8.63, 19.71], [0.01, 6.9, 20.95], [2.12, 5.18, 22.16], [0.01, 8.63, 23.37], [2.11, 6.9, 24.6], [0.0, 5.19, 25.82], [2.11, 8.62, 27.06], [6.32, 8.61, 2.48], [4.21, 5.17, 3.73], [6.32, 6.87, 4.95], [4.21, 8.58, 6.17], [6.32, 5.14, 7.4], [4.21, 6.84, 8.62], [6.32, 8.58, 9.92], [4.15, 10.28, 10.92], [6.31, 6.92, 12.31], [4.06, 8.19, 13.52], [6.51, 10.34, 14.98], [4.23, 8.61, 16.12], [6.32, 6.88, 17.26], [4.23, 10.36, 18.44], [6.34, 8.62, 19.74], [4.23, 6.9, 20.95], [6.33, 5.18, 22.16], [4.22, 8.63, 23.37], [6.33, 6.9, 24.6], [4.22, 5.19, 25.82], [6.32, 8.62, 27.06], [-2.11, 6.05, 2.51], [-4.21, 7.74, 3.78], [-2.11, 9.46, 4.95], [-4.21, 6.0, 6.18], [-2.11, 7.73, 7.38], [-4.21, 9.43, 8.6], [-2.11, 5.98, 9.82], [-4.21, 7.68, 11.04], [-2.1, 9.4, 12.29], [-4.15, 6.04, 15.97], [-2.1, 9.45, 17.26], [-4.19, 7.76, 18.51], [-2.09, 6.04, 19.72], [-4.2, 9.48, 20.94], [-2.1, 7.76, 22.16], [-4.2, 6.04, 23.36], [-2.1, 9.48, 24.59], [-4.21, 7.76, 25.77], [-2.1, 6.06, 27.04], [2.1, 0.89, 2.51], [-0.0, 2.58, 3.78], [2.1, 4.3, 4.96], [0.0, 0.84, 6.18], [2.1, 2.56, 7.39], [-0.01, 4.26, 8.62], [2.11, 0.81, 9.8], [0.02, 2.51, 10.99], [2.08, 4.2, 12.28], [0.0, 0.84, 13.39], [2.05, 2.55, 14.77], [-0.01, 0.87, 16.14], [2.12, 4.29, 17.29], [0.01, 2.6, 18.54], [2.13, 0.88, 19.71], [0.02, 4.33, 20.95], [2.12, 2.6, 22.15], [0.01, 0.88, 23.37], [2.11, 4.32, 24.59], [0.0, 2.6, 25.77], [2.11, 0.9, 27.03], [2.1, 6.05, 2.51], [-0.0, 7.74, 3.78], [2.1, 9.45, 4.96], [-0.0, 6.0, 6.18], [2.1, 7.71, 7.39], [-0.0, 9.43, 8.6], [2.09, 5.96, 9.82], [0.01, 7.69, 10.99], [2.15, 9.4, 12.28], [-0.04, 6.0, 13.41], [2.03, 7.7, 14.82], [0.04, 6.06, 16.2], [2.13, 9.48, 17.26], [0.02, 7.77, 18.55], [2.13, 6.04, 19.73], [0.02, 9.49, 20.94], [2.12, 7.76, 22.16], [0.01, 6.04, 23.37], [2.11, 9.48, 24.59], [0.0, 7.76, 25.77], [2.11, 6.06, 27.03], [6.32, 6.05, 2.51], [4.21, 7.74, 3.77], [6.32, 9.46, 4.96], [4.21, 6.0, 6.18], [6.32, 7.71, 7.39], [4.22, 9.41, 8.58], [6.32, 5.99, 9.84], [4.21, 7.7, 11.03], [5.26, 10.13, 13.01], [4.21, 5.8, 13.41], [6.31, 7.72, 14.79], [4.22, 6.04, 16.16], [6.34, 9.46, 17.32], [4.23, 7.78, 18.55], [6.33, 6.04, 19.73], [4.22, 9.49, 20.94], [6.33, 7.76, 22.16], [4.22, 6.04, 23.37], [6.32, 9.48, 24.59], [4.22, 7.76, 25.77], [6.32, 6.06, 27.04], [-2.03, 7.73, 14.79]]}, "run_times": ["search for forms and paths on the learned potential PET-MAD (191 atoms): 1,387 s on 16 vCPUs (Intel Xeon 6975P-C).", "r²SCAN relaxations of forms, paths and saddles in the DFT code, 16 runs (191 atoms): 26 to 91 s each on one H100.", "force constants on the learned potential PET-MAD, from which DFT's optimiser starts, 14 runs (191 atoms): 57 to 219 s each on 8 vCPUs (AMD EPYC 9755).", "search for forms and paths on the learned potential PET-MAD, 9 runs (127 to 191 atoms): 3 to 155 s each on 8 vCPUs (AMD EPYC, AMD EPYC 9755, Intel Xeon).", "r²SCAN single point, with a search for lower electronic states, in the DFT code, 19 runs (127 to 192 atoms): 27 to 53 s each on one H100.", "PBEsol stresses of the perfect crystal, for its lattice, in the DFT code (2 atoms): 10 s on 16 vCPUs (AMD EPYC).", "PBEsol single point, with a search for lower electronic states, in the DFT code, 6 runs (127 to 191 atoms): 18 to 30 s each on one H100.", "RPBE stresses of the perfect crystal, for its lattice, in the DFT code (2 atoms): 8 s on 16 vCPUs (AMD EPYC).", "RPBE single point, with a search for lower electronic states, in the DFT code, 6 runs (127 to 191 atoms): 19 to 32 s each on one H100.", "PBEsol single point, with a search for lower electronic states, in the DFT code, 2 runs (128 to 192 atoms): 87 to 437 s each on 16 vCPUs (AMD EPYC).", "RPBE single point, with a search for lower electronic states, in the DFT code, 2 runs (128 to 192 atoms): 80 to 378 s each on 16 vCPUs (AMD EPYC).", "r²SCAN relaxations of forms, paths and saddles in the DFT code, 5 runs (127 atoms): 636 to 1,329 s each on 8 vCPUs (AMD EPYC 9755)."]}